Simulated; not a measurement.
{"formula": "K2CoPt2S4", "space_group": "C2/m", "property": "Bader charges", "method": {"name": "r²SCAN, with Bader's analysis of the density", "program": "our DFT code", "known_error": "In our tests on over 100 crystals, our DFT code's and VASP's mean charges of an element differed by 0.01 e in the median, and by about 0.3 e at most, in perchlorates, where our DFT code's match a calculation with all the electrons."}, "notes": ["A Bader charge is not an oxidation state: in a salt it's usually smaller, and in an alloy it also counts how the atoms share the space.", "Our own script averages the atoms' charges, and gives any maximum of the density on a bond between two like atoms of a non-metal or metalloid to those atoms.", "The values leave out spin–orbit coupling.", "The remaining notes are on the crystal's structure and ground state.", "r²SCAN's large moments can open a gap in a chalcogenide or pnictide of Fe, Co or Ni that is really a metal, as FeSe is, though a real gap may also be over twice as wide.", "r²SCAN can choose the wrong magnetic order, or give one to a crystal that really has none."], "caution": "The crystal's structure or ground state is in some doubt; see the notes after the results.", "values": {"mean_charges_e": {"K": 0.84, "Co": 0.67, "Pt": 0.08, "S": -0.63}, "mean_basin_volumes_Å3": {"K": 22.3, "Co": 12.9, "Pt": 22.6, "S": 26.7}}, "structure": {"cell": {"a": 6.525, "b": 13.071, "c": 5.689, "beta": 120.36}, "sites": [["K", "4g", 0, 0.3433, 0], ["Co", "2a", 0, 0, 0], ["Pt", "2c", 0, 0, 0.5], ["Pt", "2d", 0, 0.5, 0.5], ["S", "8j", 0.1782, 0.1143, 0.3356]], "relaxed_in": "r²SCAN", "starting_structure": "a calculated one, made by putting other elements into a structure from the Materials Project or the Crystallography Open Database and relaxing it with the learned potential PET-OMat"}, "ground_state": {"method": "r²SCAN", "program": "our DFT code", "energy_above_hull_meV_per_atom": 38, "magnetic_order": "antiferromagnetic", "kind_of_order_is_decided_in_this_method": false}, "notes_on_the_results": {"notes": ["The remaining notes are on the crystal's structure and ground state.", "The crystal's relaxation began in space group Fmmm with 9 atoms in the primitive cell, and didn't keep that symmetry.", "The magnetic order is undecided, since the lowest states are too close to rank with confidence.", "The gap depends on the order: in r²SCAN and on the same k-points, another state, with a net moment of 1.0 μB per formula unit, has a gap that is 0.17 eV narrower."]}, "run_times": {"this_property": ["Our DFT code, r²SCAN single point with Bader charges (18 atoms, 128 k-points, spin-polarised): 1.7 min on 16 vCPUs (Intel Xeon)."]}}